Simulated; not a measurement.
{"formula": "Cu2ZnGeSe2S2", "space_group": "Pmn2_1", "property": "effective masses", "method": {"name": "r²SCAN without spin–orbit coupling or phonons, as the bare bands' conductivity masses, averaged over each edge's carriers at 300 K", "program": "The DFT code and BoltzTraP2 26.3.1"}, "notes": ["A carrier's mass is the harmonic mean over directions.", "The distance to the next band is the least at one k-point, among the states within 0.1 eV of the edge.", "The remaining notes are on the crystal's structure and ground state.", "r²SCAN puts Cu's and Ag's filled d levels too high, so such a compound's gap is typically 0.6 to 1.1 eV too narrow, and can close."], "caution": "Some of these results are doubtful; see the notes after them.", "values": {"electron_mass_mₑ": 0.15, "electron_masses_by_direction_mₑ": {"along a": 0.13, "along c": 0.14, "along b": 0.18}, "electron_density_of_states_mass_mₑ": 0.14, "effective_density_of_conduction_states_at_300_K_per_cm3": 1.3e+18, "conduction_bottom_at": "Γ", "distance_to_the_next_conduction_band_eV": 0.38, "hole_mass_mₑ": 0.67, "hole_masses_by_direction_mₑ": {"along a": 0.3, "along c": 1.6, "along b": 1.8}, "hole_density_of_states_mass_mₑ": 0.89, "effective_density_of_valence_states_at_300_K_per_cm3": 2.1e+19, "valence_top_at": "Γ", "distance_to_the_next_valence_band_eV": 0.13}, "structure": {"cell": {"a": 7.672, "b": 6.645, "c": 6.308}, "sites": [["Cu", "4b", 0.2489, 0.1895, 0], ["Zn", "2a", 0, 0.354, 0.485], ["Ge", "2a", 0, 0.6616, 0.9888], ["Se", "4b", 0.2479, 0.8385, 0.1195], ["S", "2a", 0, 0.3432, 0.1127], ["S", "2a", 0, 0.6768, 0.6288]], "relaxed_in": "r²SCAN", "starting_structure": "a calculated one from the Materials Project"}, "ground_state": {"method": "r²SCAN", "program": "dft", "energy_above_hull_meV_per_atom": 7, "magnetic_order": "none"}, "notes_on_the_results": {"notes": ["The gap of these bands, 0.62 eV, is well under HSE06's with spin–orbit coupling, 1.46, so a light band's mass is probably too light.", "The remaining notes are on the crystal's structure and ground state.", "Learned potentials relaxed some other structures of this formula and put them higher, and DFT didn't calculate them, so one may still be lower."], "on_the_method": {"known_error": "These bands' gap is far from HSE06's, which our tests don't cover, and a light band's mass can then be off by a factor of two or more."}}, "run_times": {"this_property": ["r²SCAN single point with band energies, 6 runs (16 atoms, 72 k-points): from 30 s (bands at 139 k-points) to 1.7 min (bands at 320 k-points) on 16 vCPUs, summing to 5.4 min.", "BoltzTraP2, band interpolation and Boltzmann transport (16 atoms, 6 bands, 455 irreducible k-points): 18 s on 4 vCPUs (AMD EPYC).", "Together these used 87 vCPU-minutes."]}}